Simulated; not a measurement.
{"formula": "BaTe3", "space_group": "P-42_1m", "property": "surface energy and band edges", "of": {"face": "(2 0 1)", "termination": "3 Te, with 2 Ba at 0.31 Å beneath it as cut"}, "method": {"name": "r²SCAN+rVV10 on a slab", "program": "dft"}, "notes": ["The cut breaks 12.7 Ba–Te (3.61 to 4.02 Å) and 2.1 Te–Te (2.81 Å) bonds per nm², for the two new faces together.", "The slab is bare and stoichiometric. A learned potential (PET-OMat) chose its cut and starting positions, from which r²SCAN+rVV10 relaxed it.", "The values leave out spin–orbit coupling.", "The remaining notes are on the crystal's structure and ground state.", "Without spin–orbit coupling, a narrow gap in r²SCAN+rVV10 of a compound of Sb, Te, Hg or Tl can be too wide as well as too narrow."], "caution": "Some of these results are doubtful; see the notes after them.", "values": {"surface_energy_J_per_m2": null, "ionisation_energy_eV": null, "electron_affinity_eV": null}, "structure": {"cell": {"a": 7.967, "c": 4.415}, "sites": [["Ba", "2a", 0, 0, 0], ["Te", "2c", 0, 0.5, 0.1175], ["Te", "4e", 0.2001, 0.7001, 0.4961]], "relaxed_in": "r²SCAN+rVV10", "starting_structure": "a calculated one from the Materials Project", "slab": {"atoms": 32, "thickness_A": 11.8, "surface_cell": {"a": 7.97, "b": 11.89, "gamma": 90.0}}}, "ground_state": {"method": "r²SCAN+rVV10", "program": "dft", "energy_above_hull_meV_per_atom": 0, "magnetic_order": "none"}, "notes_on_the_results": {"notes": ["More than 3.5 Å below the face, neighbouring atoms move 0.6 Å against each other as the slab relaxes, so it may no longer be a piece of this crystal. So its figures are unreliable, and none is given as a value."], "on_the_method": {"known_error": "None applies, since it gives no value."}}, "run_times": {"this_property": ["The learned potential PET-OMat, first guess at the structure, which DFT may not use (8 atoms): 10 s on 4 vCPUs (AMD EPYC).", "The learned potential PET-OMat, screening and relaxations of candidate slabs, 3 runs (at most 128 atoms): from 57 s (1 face) to 4.0 min (11 faces) on 16 vCPUs (AMD EPYC), summing to 6.1 min.", "r²SCAN+rVV10 relaxation in a fixed cell, 7 runs (cell with vacuum): from 19 s (16 atoms, 12 k-points, 6 steps) to 57 s (64 atoms, 4 k-points, 4 steps) on 16 vCPUs (AMD EPYC), summing to 5.1 min.", "r²SCAN+rVV10 single point, 5 runs: from 12 s (8 atoms, 54 k-points) to 30 s (16 atoms, 30 k-points) on 4 vCPUs (AMD EPYC), summing to 98 s.", "r²SCAN+rVV10 single point, 11 runs: from 17 s (32 atoms, 4 k-points, cell with vacuum) to 3.4 min (64 atoms, 35 k-points, cell with vacuum) on 16 vCPUs (AMD EPYC), summing to 9.0 min.", "r²SCAN+rVV10 single point with band energies, 3 runs (cell with vacuum): from 65 s (24 atoms, 15 k-points, bands at 26 k-points) to 3.4 min (64 atoms, 6 k-points, bands at 14 k-points) on 16 vCPUs (AMD EPYC), summing to 6.5 min.", "r²SCAN+rVV10 single point with band energies, 2 runs (8 atoms, bands at 1 k-point): 13 s (45 k-points) and 15 s (54 k-points) on 4 vCPUs (AMD EPYC).", "HSE06 single point with band energies (8 atoms, 54 k-points, bands at 6 k-points): 32 s on 16 vCPUs (AMD EPYC).", "HSE06 single point, 3 runs (cell with vacuum): from 32 s (16 atoms, 6 k-points) to 3.7 min (48 atoms, 4 k-points) on 16 vCPUs (AMD EPYC), summing to 5.8 min.", "Together these used 9.0 vCPU-hours.", "These runs were for 5 cuts of its faces together."]}}